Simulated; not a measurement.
{"molecule": "RhH(PF3)", "what": "How hydrido(trifluorophosphine)rhodium ionises, takes up an electron and breaks into ions, in the gas", "formula": "HF3PRh", "ligands": {"PF3": "trifluorophosphine"}, "about": "Each species is calculated as one molecule in vacuum, in its lowest form found. Molecules are chosen to fill series, and some have never been made.", "series": ["The ions of MH(PF3), in the gas", "The ions of Rh(PF3)X, in the gas", "The ions of RhHL (L neutral), in the gas", "The ions of RhH(PF3)ₙ, in the gas", "Ions by the loss of H from MH(PF3), in the gas", "Ions by the loss of X from Rh(PF3)X, in the gas", "Ions by the loss of H from RhHL (L neutral), in the gas", "Ions by the loss of H from RhH(PF3)ₙ, in the gas", "Ions by the loss of PF3 from MH(PF3), in the gas", "Ions by the loss of PF3 from Rh(PF3)X, in the gas", "Ions by the loss of L from RhHL (L neutral), in the gas", "Ions by the loss of PF3 from RhH(PF3)ₙ, in the gas"], "method": {"program": "PySCF 2.15.1, with density fitting. Our own code converges most of its orbitals, by direct minimisation, moves the atoms, and does some of its sums in a faster order.", "structures": "Relaxed in ωB97X-D3(BJ) and def2-TZVP (def2-SVP on C and H past 12 atoms), with core potentials beyond Kr, and with diffuse s and p functions for an anion. Differences of its forces gave the harmonic vibrations. Hirshfeld's charges and spins rest on spherical, spin-restricted Hartree–Fock atoms in their ground configurations, with fractional fillings.", "search": "A neutral's shapes, conformers and spins were searched with the learned potential OrbMol-v2, and then with DFT. Each ion was relaxed in its likely spins, first in def2-SVP, from the neutral's structure, from forms that the potential proposed and, with up to 8 atoms, from stretched and bent ones. It's the lowest form that any start reached, even if its bonds changed. Other isomers weren't searched for, and may lie lower.", "energies": "Differences of single points on those structures, with all electrons and scalar relativity (X2C), in x2c-TZVPPall with diffuse s, p and d functions (on H, x2c-TZVPall with a diffuse s). Each electronic state is the lowest found in ωB97X-D3(BJ), and the other methods start from it. Open shells are unrestricted, and so is a singlet where that was found to lower it. The main method is ωB97M-V, whose VV10 term is added after convergence, and B2GP-PLYP is a double hybrid. Each species has the spin that is lowest in ωB97M-V, unless all three other functionals put another lower. PBE0, and r²SCAN more so, tend to spread a hole or an extra electron too widely, which makes such ions too stable. An anion counts only if it holds its electron, in ωB97M-V and at its own structure, since the energy of one that doesn't depends on the basis.", "CCSD(T)": "On BHandHLYP's determinant of the same state, in x2c-QZVPPall with diffuse s to f functions (on H, x2c-TZVPPall with diffuse s and p). The empty orbitals are cut to the natural ones with fillings over about 10⁻⁴, and MP2 adds the rest. The valence is correlated, with the outer core of groups 1 to 12 and the filled d shell of groups 13 and 14. It isn't extrapolated to a complete basis.", "shared_terms": "Every method's value includes the same spin–orbit shift, from two-component X2C with Boettger's screening, in a split-valence basis, with 30% exact and 70% non-collinear Slater exchange, whose spin part is scaled where a transition metal's spin would otherwise change. In tests that scaling itself lowered a state by up to 0.14 eV (2% of an ionisation energy), and which states had it isn't recorded. The shift can also miss much of a degenerate level's lowering, which matters most in small radicals of heavy metals. Adiabatic values and thresholds are for 0 K, with the same unscaled zero-point energies. Vertical ones have none. An affinity is positive where the anion lies below the neutral.", "neutrals_whose_search_was_refined_in_PBE0-D3(BJ)_in_dft": ["PF3"]}, "checks_against_measurements": ["On 24 measured vertical ionisation energies of transition metals' compounds (d⁰ and d¹⁰ halides and oxides, metallocenes and two carbonyls), ωB97M-V is off by a mean of 0.22 eV (2.3%), which passes the limit of 5% that was set beforehand, as do its trends. It had no case like this one, so this counts as unchecked.", "On 23 measured adiabatic ionisation energies of transition metals' compounds (small oxides, carbonyls, Cp compounds and three monofluorides), ωB97M-V is off by a mean of 0.22 eV (2.9%), which passes the limit of 5% that was set beforehand, as do its trends. It had no case like this one, so this counts as unchecked.", "On 36 measured adiabatic electron affinities of transition metals' compounds (mostly oxides and carbonyls, with only two halides), ωB97M-V is off by a mean of 0.20 eV (9.8%), which passes the limit of 12% that was set beforehand, as do its trends. It had no case like this one, so this counts as unchecked.", "On 14 measured vertical detachment energies (two thirds of them of metal halides' closed-shell anions), ωB97M-V is off by a mean of 0.13 eV (2.7%), but that is too few to judge. It gave no value for 1 more. Its mean signed error is -2.0%, and its largest is 0.22 eV. Its differences between related molecules are 17% off, and 5 of the 5 that are clearly not zero have the right sign. The other methods' mean errors are PBE0-D3(BJ) 11.1% on 14, r²SCAN-D4 15.0% on 14, B2GP-PLYP-D3(BJ) 5.4% on 14, CCSD(T) 1.2% on 14.", "On 16 measured thresholds of dissociative ionisation (of halomethanes, three hydrides and three carbonyls), ωB97M-V is off by a mean of 0.25 eV (2.1%), which passes the limit of 3% that was set beforehand, as do its trends. It had no case like this one, so this counts as unchecked.", "Vertical affinities and the other thresholds have no check of their own."], "check_of_the_search": "120 of these molecules, of up to 25 atoms, were drawn at random and calculated again from other starts, with twice the search. Of 63 main-group ones, 59 kept their ionisation energies and adiabatic affinity within 0.05 eV (about 0.5% of an ionisation energy), and in 1 a value changed by over 0.2 eV or only one search found the ion. Of 57 with a transition metal, 54 kept their ionisation energies and adiabatic affinity within 0.05 eV (about 0.5% of an ionisation energy), and in none a value changed by over 0.2 eV or only one search found the ion.", "check_in_a_second_code": "Psi4 1.11 repeated ωB97M-V's single points for 56 small molecules drawn at random, from its own first guess and with no search for the electronic state. Of 99 adiabatic ionisation energies and affinities, 88 agree within 0.02 eV (about 0.2% of an ionisation energy, or 1% of an affinity), and 9 differ by over 0.1 eV. In 8 of those Psi4's total energies are the higher, as they would be if it stopped in a higher state. The median difference is 0.3 meV. ", "doubts": ["Some of these results are doubtful; see the notes after them."], "ionisation": {"vertical_ionisation_energy": {"eV": {"ωB97M-V": 8.21, "PBE0-D3(BJ)": 8.2, "r²SCAN-D4": 8.2, "B2GP-PLYP-D3(BJ)": 8.43, "CCSD(T)": 8.4}, "agreement": "They agree on its sign, and span 0.23 eV (3% of ωB97M-V's).", "of_which_eV": {"spin–orbit": -0.02}}, "adiabatic_ionisation_energy": {"eV": {"ωB97M-V": 7.89, "PBE0-D3(BJ)": 7.9, "r²SCAN-D4": 7.95, "B2GP-PLYP-D3(BJ)": 8.13, "CCSD(T)": 8.07}, "agreement": "They agree on its sign, and span 0.24 eV (3% of ωB97M-V's).", "of_which_eV": {"zero-point": 0.02, "spin–orbit": -0.02}}, "the_ion's_relaxation_from_the_neutral's_structure_in_ωB97M-V_eV": -0.34, "the_orbital_that_is_emptied_in_ωB97M-V": {"percent_on": {"Rh 4d": 80, "Rh 5s": 10}, "rms_radius_Å": 1.3, "without_that_electron_it_is_a": "doublet"}}, "attachment": {"vertical_electron_affinity": {"eV": {"ωB97M-V": 0.54, "PBE0-D3(BJ)": 0.69, "r²SCAN-D4": 0.78, "B2GP-PLYP-D3(BJ)": 0.65, "CCSD(T)": 0.71}, "agreement": "They agree on its sign, and span 0.24 eV (44% of ωB97M-V's).", "of_which_eV": {"spin–orbit": 0.01}}, "adiabatic_electron_affinity": {"eV": {"ωB97M-V": 1.49, "PBE0-D3(BJ)": 1.42, "r²SCAN-D4": 1.42, "B2GP-PLYP-D3(BJ)": 1.5, "CCSD(T)": 1.43}, "agreement": "They agree on its sign, and span 0.08 eV (5% of ωB97M-V's).", "of_which_eV": {"zero-point": 0.08, "spin–orbit": 0.08}}, "anion's_vertical_detachment_energy": {"eV": {"ωB97M-V": 2.67, "PBE0-D3(BJ)": 2.53, "r²SCAN-D4": 2.53, "B2GP-PLYP-D3(BJ)": 2.92, "CCSD(T)": 2.85}, "agreement": "They agree on its sign, and span 0.39 eV (15% of ωB97M-V's).", "of_which_eV": {"spin–orbit": 0.01}}, "the_ion's_relaxation_from_the_neutral's_structure_in_ωB97M-V_eV": -0.8, "the_extra_electron's_orbital_in_the_relaxed_anion_in_ωB97M-V": {"percent_on": {"Rh 5s": 44, "Rh 4d": 43, "H 1s": 10}, "rms_radius_Å": 1.7, "without_that_electron_it_is_a": "triplet"}}, "breaking": {"a_threshold_is": "The least energy that an electron has to bring, for two parts at rest in their lowest forms. An ion can appear later than that, since no barrier or rate of breaking is calculated, and attachment happens only at the molecule's resonances, which aren't calculated either. A negative threshold means that the step gives out energy. To break a bond into neutrals or an ion pair, an electron usually has to excite the molecule first, which can take several eV more than the energy given. Only the breaks that are listed were calculated, and another, such as one within a ligand or the loss of H2 or HX, may need less.", "breaks": [{"parts": [{"species": "Rh(PF3)", "name": "(trifluorophosphine)rhodium", "spins": {"Rh(PF3)": "doublet", "Rh(PF3)⁺": "triplet", "Rh(PF3)⁻": "singlet"}, "in_ωB97M-V_eV": {"adiabatic ionisation energy": 7.76, "adiabatic electron affinity": 1.11}}, {"species": "H", "name": "hydrogen atom", "spins": {"H": "doublet", "H⁺": "singlet", "H⁻": "singlet"}, "in_ωB97M-V_eV": {"adiabatic ionisation energy": 13.45, "adiabatic electron affinity": 0.76}}], "thresholds": [{"bond dissociation energy at 0 K": "RhH(PF3) → Rh(PF3) + H", "eV": {"ωB97M-V": 2.63, "PBE0-D3(BJ)": 2.66, "r²SCAN-D4": 2.88, "B2GP-PLYP-D3(BJ)": 2.72, "CCSD(T)": 2.89}, "agreement": "They agree on its sign, and span 0.26 eV (10% of ωB97M-V's).", "of_which_eV": {"zero-point": -0.2, "spin–orbit": -0.08}}, {"dissociative ionisation": "e⁻ + RhH(PF3) → Rh(PF3)⁺ + H + 2 e⁻", "eV": {"ωB97M-V": 10.39, "PBE0-D3(BJ)": 10.38, "r²SCAN-D4": 10.65, "B2GP-PLYP-D3(BJ)": 10.66, "CCSD(T)": 10.74}, "agreement": "They agree on its sign, and span 0.36 eV (3% of ωB97M-V's).", "of_which_eV": {"zero-point": -0.19, "spin–orbit": -0.07}, "dissociation_energy_of_RhH(PF3)⁺_into_these_in_ωB97M-V_eV": 2.5}, {"dissociative ionisation": "e⁻ + RhH(PF3) → Rh(PF3) + H⁺ + 2 e⁻", "eV": {"ωB97M-V": 16.08, "PBE0-D3(BJ)": 16.3, "r²SCAN-D4": 16.49, "B2GP-PLYP-D3(BJ)": 16.3, "CCSD(T)": 16.49}, "agreement": "They agree on its sign, and span 0.41 eV (3% of ωB97M-V's).", "of_which_eV": {"zero-point": -0.2, "spin–orbit": -0.08}, "dissociation_energy_of_RhH(PF3)⁺_into_these_in_ωB97M-V_eV": 8.19}, {"dissociative attachment": "e⁻ + RhH(PF3) → Rh(PF3)⁻ + H", "eV": {"ωB97M-V": 1.52, "PBE0-D3(BJ)": 1.38, "r²SCAN-D4": 1.4, "B2GP-PLYP-D3(BJ)": 1.03, "CCSD(T)": 1.33}, "agreement": "They agree on its sign, and span 0.49 eV (32% of ωB97M-V's).", "of_which_eV": {"zero-point": -0.23, "spin–orbit": 0.0}, "dissociation_energy_of_RhH(PF3)⁻_into_these_in_ωB97M-V_eV": 3.0}, {"dissociative attachment": "e⁻ + RhH(PF3) → Rh(PF3) + H⁻", "eV": {"ωB97M-V": 1.87, "PBE0-D3(BJ)": 2.08, "r²SCAN-D4": 2.2, "B2GP-PLYP-D3(BJ)": 2.21, "CCSD(T)": 2.17}, "agreement": "They agree on its sign, and span 0.34 eV (18% of ωB97M-V's).", "of_which_eV": {"zero-point": -0.2, "spin–orbit": -0.08}, "dissociation_energy_of_RhH(PF3)⁻_into_these_in_ωB97M-V_eV": 3.35}, {"ion pair": "e⁻ + RhH(PF3) → Rh(PF3)⁺ + H⁻ + e⁻", "eV": {"ωB97M-V": 9.62, "PBE0-D3(BJ)": 9.8, "r²SCAN-D4": 9.97, "B2GP-PLYP-D3(BJ)": 10.15, "CCSD(T)": 10.02}, "agreement": "They agree on its sign, and span 0.53 eV (6% of ωB97M-V's).", "of_which_eV": {"zero-point": -0.19, "spin–orbit": -0.07}}]}, {"parts": [{"species": "RhH", "name": "rhodium monohydride", "spins": {"RhH": "triplet", "RhH⁺": "doublet", "RhH⁻": "doublet"}, "in_ωB97M-V_eV": {"adiabatic ionisation energy": 8.26, "adiabatic electron affinity": 0.78}}, {"species": "PF3", "name": "phosphorus trifluoride", "spins": {"PF3": "singlet", "PF3⁺": "doublet", "PF3⁻": "doublet"}, "in_ωB97M-V_eV": {"adiabatic ionisation energy": 11.4, "adiabatic electron affinity": -0.36}}], "thresholds": [{"bond dissociation energy at 0 K": "RhH(PF3) → RhH + PF3", "eV": {"ωB97M-V": 1.91, "PBE0-D3(BJ)": 2.03, "r²SCAN-D4": 2.27, "B2GP-PLYP-D3(BJ)": 2.35, "CCSD(T)": 2.24}, "agreement": "They agree on its sign, and span 0.44 eV (23% of ωB97M-V's).", "of_which_eV": {"zero-point": -0.13, "spin–orbit": -0.07}}, {"dissociative ionisation": "e⁻ + RhH(PF3) → RhH⁺ + PF3 + 2 e⁻", "eV": {"ωB97M-V": 10.17, "PBE0-D3(BJ)": 10.57, "r²SCAN-D4": 10.96, "B2GP-PLYP-D3(BJ)": 10.82, "CCSD(T)": 10.63}, "agreement": "They agree on its sign, and span 0.79 eV (8% of ωB97M-V's).", "of_which_eV": {"zero-point": -0.1, "spin–orbit": -0.08}, "dissociation_energy_of_RhH(PF3)⁺_into_these_in_ωB97M-V_eV": 2.28}, {"dissociative ionisation": "e⁻ + RhH(PF3) → RhH + PF3⁺ + 2 e⁻", "eV": {"ωB97M-V": 13.31, "PBE0-D3(BJ)": 13.21, "r²SCAN-D4": 13.29, "B2GP-PLYP-D3(BJ)": 13.6, "CCSD(T)": 13.58}, "agreement": "They agree on its sign, and span 0.39 eV (3% of ωB97M-V's).", "of_which_eV": {"zero-point": -0.09, "spin–orbit": -0.07}, "dissociation_energy_of_RhH(PF3)⁺_into_these_in_ωB97M-V_eV": 5.42}, {"dissociative attachment": "e⁻ + RhH(PF3) → RhH⁻ + PF3", "eV": {"ωB97M-V": 1.13, "PBE0-D3(BJ)": 1.24, "r²SCAN-D4": 1.35, "B2GP-PLYP-D3(BJ)": 1.72, "CCSD(T)": 1.3}, "agreement": "They agree on its sign, and span 0.59 eV (52% of ωB97M-V's).", "of_which_eV": {"zero-point": -0.13, "spin–orbit": -0.07}, "dissociation_energy_of_RhH(PF3)⁻_into_these_in_ωB97M-V_eV": 2.62}, {"dissociative attachment": "e⁻ + RhH(PF3) → RhH + PF3⁻", "eV": {"ωB97M-V": 2.27, "PBE0-D3(BJ)": 2.24, "r²SCAN-D4": 2.44, "B2GP-PLYP-D3(BJ)": 2.69, "CCSD(T)": 2.69}, "agreement": "They agree on its sign, and span 0.45 eV (20% of ωB97M-V's).", "of_which_eV": {"zero-point": -0.21, "spin–orbit": -0.07}, "dissociation_energy_of_RhH(PF3)⁻_into_these_in_ωB97M-V_eV": 3.76}, {"ion pair": "e⁻ + RhH(PF3) → RhH⁺ + PF3⁻ + e⁻", "eV": {"ωB97M-V": 10.54, "PBE0-D3(BJ)": 10.77, "r²SCAN-D4": 11.12, "B2GP-PLYP-D3(BJ)": 11.16, "CCSD(T)": 11.07}, "agreement": "They agree on its sign, and span 0.62 eV (6% of ωB97M-V's).", "of_which_eV": {"zero-point": -0.18, "spin–orbit": -0.08}}]}], "notes": ["In ωB97M-V the lowest dissociative ionisation here is e⁻ + RhH(PF3) → RhH⁺ + PF3 + 2 e⁻, at 10.17 eV. Another is lower in PBE0-D3(BJ), r²SCAN-D4 and B2GP-PLYP-D3(BJ).", "In ωB97M-V the lowest dissociative attachment here is e⁻ + RhH(PF3) → RhH⁻ + PF3, at 1.13 eV. Another is lower in B2GP-PLYP-D3(BJ)."]}, "structures": [{"species": "RhH(PF3)", "spin": "singlet", "spins_relaxed": ["singlet", "triplet"], "starts_relaxed": {"by the learned potential": 46, "by DFT": 11}, "in_ωB97X-D3(BJ)": {"parts": [{"part": "Rh", "count": 1, "Hirshfeld_charge_e": 0.12}, {"part": "H", "count": 1, "distances_Å": {"Rh–H": 1.521}, "Hirshfeld_charge_e": -0.07}, {"part": "PF3", "count": 1, "distances_Å": {"Rh–P": 2.046}, "Hirshfeld_charge_e": -0.05}], "angles_degrees": {"H–Rh–P": [79]}, "zero_point_energy_eV": 0.483, "harmonic_wavenumbers_cm⁻¹": "190 191 206 311 364 379 548 684 881 883 920 2235", "atoms_Å": "Rh 0.000 0.000 0.000; H -0.735 -1.282 -0.360; F -0.688 -0.201 -3.057; P 0.456 -0.185 -1.987; F 1.370 0.894 -2.674; F 1.209 -1.456 -2.505"}}, {"species": "RhH(PF3)⁺", "spin": "doublet", "⟨S²⟩_in_ωB97M-V": 0.75, "spins_relaxed": ["doublet", "quartet"], "starts_relaxed": {"by the learned potential": 28, "by DFT": 7}, "in_ωB97X-D3(BJ)": {"parts": [{"part": "Rh", "count": 1, "Hirshfeld_charge_e": 0.62, "Hirshfeld_spin": 0.96}, {"part": "H", "count": 1, "distances_Å": {"Rh–H": 1.51}, "Hirshfeld_charge_e": 0.02, "Hirshfeld_spin": -0.01}, {"part": "PF3", "count": 1, "distances_Å": {"Rh–P": 2.155}, "Hirshfeld_charge_e": 0.37, "Hirshfeld_spin": 0.04}], "angles_degrees": {"H–Rh–P": [78]}, "zero_point_energy_eV": 0.499, "harmonic_wavenumbers_cm⁻¹": "145 183 202 266 367 371 536 696 966 1020 1025 2278", "atoms_Å": "Rh 0.000 0.000 0.000; H -0.710 -1.294 -0.320; F -0.753 -0.274 -3.026; P 0.452 -0.267 -2.090; F 1.351 0.807 -2.705; F 1.180 -1.559 -2.447"}}, {"species": "RhH(PF3)⁻", "spin": "doublet", "⟨S²⟩_in_ωB97M-V": 0.76, "spins_relaxed": ["doublet", "quartet"], "starts_relaxed": {"by the learned potential": 23, "by DFT": 8}, "in_ωB97X-D3(BJ)": {"parts": [{"part": "Rh", "count": 1, "Hirshfeld_charge_e": -0.29, "Hirshfeld_spin": 1.04}, {"part": "H", "count": 1, "distances_Å": {"Rh–H": 1.745}, "Hirshfeld_charge_e": -0.3, "Hirshfeld_spin": 0.0}, {"part": "PF3", "count": 1, "distances_Å": {"Rh–P": 2.084}, "Hirshfeld_charge_e": -0.41, "Hirshfeld_spin": -0.04}], "angles_degrees": {"H–Rh–P": [180]}, "zero_point_energy_eV": 0.407, "harmonic_wavenumbers_cm⁻¹": "137 140 312 340 341 455 455 533 748 749 832 1527", "atoms_Å": "Rh 0.000 0.000 0.000; H -0.670 0.047 1.610; F -0.068 -0.539 -3.204; P 0.789 -0.055 -1.928; F 1.349 1.255 -2.681; F 2.069 -0.948 -2.331"}}], "notes_on_the_results": {"doubts": ["ωB97M-V is 0.54 eV from CCSD(T) for e⁻ + RhH(PF3) → RhH⁺ + PF3⁻ + e⁻ (and over 0.35 eV for 5 more thresholds), so the main value is unsure.", "In the reference determinant of CCSD(T), RhH⁻ is a mixture of spins (⟨S²⟩ is 1.13, against 0.75 for a pure doublet), which makes CCSD(T) and B2GP-PLYP-D3(BJ) less sure."]}, "run_times": ["search over shapes, conformers and spins, with the learned potential OrbMol-v2, 3 runs (2 to 6 atoms): 13 to 26 s each on 4 vCPUs (AMD EPYC).", "ωB97X-D3(BJ) relaxations of a neutral species, with its vibrations, and its single points in four functionals and with spin–orbit coupling, and its ions at that structure, its Hartree–Fock orbitals and its dipole in small fields, in PySCF, 5 runs (1 to 6 atoms): 6 to 1,440 s each on 4 vCPUs (AMD EPYC).", "CCSD(T) in a quadruple-zeta basis, in PySCF, 12 runs (5 to 6 atoms): 270 to 1,892 s each on 16 vCPUs (AMD EPYC, Intel Xeon).", "search over the ions' shapes, conformers and spins, with the learned potential OrbMol-v2, 3 runs (4 to 6 atoms): 16 to 29 s each on 4 vCPUs (AMD EPYC, Intel Xeon).", "ωB97X-D3(BJ) relaxations of a cation, with its vibrations, and its single points in four functionals and with spin–orbit coupling, in PySCF, 5 runs (1 to 6 atoms): 4 to 536 s each on 4 vCPUs (AMD EPYC).", "ωB97X-D3(BJ) relaxations of an anion, with its vibrations, and its single points in four functionals and with spin–orbit coupling, in PySCF, 5 runs (1 to 6 atoms): 4 to 1,456 s each on 4 vCPUs (AMD EPYC, Intel Xeon).", "CCSD(T) in a quadruple-zeta basis, in PySCF, 6 runs (1 to 2 atoms): 4 to 75 s each on 4 vCPUs (AMD EPYC).", "CCSD(T) in a quadruple-zeta basis, in PySCF, 3 runs (4 atoms): 95 to 229 s each on 8 vCPUs (AMD EPYC).", "a repeat of a neutral's Hartree–Fock orbitals, in PySCF (6 atoms): 14 s on 16 vCPUs (Intel Xeon)."]}